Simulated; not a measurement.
{"formula": "CaMgGa", "space_group": "P-62m", "property": "Bader charges", "method": {"name": "r²SCAN, with Bader's analysis of the density", "program": "our DFT code", "known_error": "In our tests on over 100 crystals, our DFT code's and VASP's mean charges of an element differed by 0.01 e in the median, and by about 0.3 e at most, in perchlorates, where our DFT code's match a calculation with all the electrons."}, "notes": ["Sites are numbered by element in the order of the structure's list, and are given only where an element's atoms differ by 0.05 e or more.", "A Bader charge is not an oxidation state: in a salt it's usually smaller, and in an alloy it also counts how the atoms share the space.", "Our own script averages the atoms' charges, and gives any maximum of the density on a bond between two like atoms of a non-metal or metalloid to those atoms.", "Electrons between the atoms, as in an electride, count as an atom's unless the density has a maximum there."], "values": {"mean_charges_e": {"Ca": 1.32, "Mg": 1.24, "Ga": -2.56}, "charges_of_unlike_sites_e": {"Ga1": -3.01, "Ga2": -2.33}, "mean_basin_volumes_Å3": {"Ca": 15.6, "Mg": 10.6, "Ga": 46.6}}, "structure": {"cell": {"a": 7.679, "c": 4.271}, "sites": [["Ca", "3f", 0.4147, 0, 0], ["Mg", "3g", 0.7566, 0, 0.5], ["Ga", "1a", 0, 0, 0], ["Ga", "2d", "1/3", "2/3", 0.5]], "relaxed_in": "r²SCAN", "starting_structure": "a calculated one from the Alexandria database"}, "ground_state": {"method": "r²SCAN", "program": "our DFT code", "energy_above_hull_meV_per_atom": 0, "magnetic_order": "none"}, "run_times": {"this_property": ["Our DFT code, r²SCAN single point with Bader charges (9 atoms, 588 k-points): 29 s on 4 vCPUs (AMD EPYC)."]}}